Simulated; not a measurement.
{"formula": "Cs4Ni3F10", "space_group": "Cmce", "property": "relaxed structure and formation energy", "method": {"name": "r²SCAN+U (U = 2.4 eV on Ni)", "program": "dft", "known_error": "On oxides and halides with a U in our tests, it missed measured formation enthalpies by 0.03 eV per atom and volumes by 1% on average. Its competing phases and elements may have used any of our builds. Put on one zero, their energies agreed within 0.13 meV per atom in nine of ten, but about one magnetic run in fifty ended in another state."}, "notes": ["A learned potential took the relaxation's first steps, and DFT finished it. No distortion of lower symmetry was looked for, except any that an order of spins or orbitals brings, so the crystal may be unstable against one.", "The hull is built from a list of measured and predicted phases of these elements, in the same method. Most of those were relaxed by a learned potential and then loosely by DFT, which in a few left the potential's cell as it was.", "The energies of the metals with a U, and of O₂, F₂ and Cl₂, each have a shift that is fitted to measured formation enthalpies.", "In our tests on fluorides of Cr and Co, the method favoured the metal's higher valence by about 0.2 eV per metal atom, which bears on the energy above the hull.", "A label such as Cs1 counts that element's sites, in the structure's order.", "The formation energy is relative to bcc Cs, Ni's fitted energy and F₂'s fitted energy.", "Our list of phases has no other structure of this formula, so none was compared.", "In our tests on five chlorides and bromides, the gap in r²SCAN with a U was up to 1.5 eV too narrow. We have tested no fluoride, whose gap may be several eV too narrow.", "r²SCAN+U can choose the wrong magnetic order, or give one to a crystal that really has none."], "values": {"formation_energy_eV_per_atom": -2.671, "energy_above_hull_meV_per_atom": 0, "band_gap_eV": 5.06, "gap_is_direct": false, "least_direct_gap_eV": 5.12, "density_g_per_cm3": 4.89, "volume_Å3_per_atom": 17.94, "magnetic_order": "antiferromagnetic", "kind_of_order_is_decided_in_this_method": true, "net_moment_μB_per_formula_unit": 0.0, "dimensions_of_bonding": 3, "is_polar": false, "nearest_neighbours_Å": {"Ni–F": 1.94, "Cs–F": 2.93}, "neighbours": {"Cs1": "10 F at 2.93 to 3.15 Å", "Cs2": "11 F at 3.03 to 3.59 Å", "Ni1": "6 F at 2.01 Å [NiF₆ octahedron, angles 81 to 99°]", "Ni2": "6 F at 1.94 to 2.08 Å [NiF₆ octahedron, angles 79 to 99°]", "F1": "2 Ni at 2.03 Å (176° apart) and 4 Cs (2 at 3.15 and 2 at 3.19 Å)", "F2 and F4": "2 Ni at 2.01 to 2.08 Å (83° apart) and 4 Cs at 2.99 to 3.25 Å", "F3": "1 Ni at 1.94 Å and 5 Cs at 2.93 to 3.59 Å"}, "shortest_distances_of_other_pairs_Å": {"Ni–Ni": 2.71, "Cs–Ni": 3.68}, "lowest_mixture_of_other_formulas": [{"formula": "Cs7Ni4F15", "space_group": "P2_1/c", "share_of_atoms": 0.51, "formation_energy_eV_per_atom": -2.707, "structure_is_from": "the Materials Project"}, {"formula": "CsNiF3", "space_group": "R-3m", "share_of_atoms": 0.49, "formation_energy_eV_per_atom": -2.626, "structure_is_from": "the Materials Project"}], "energy_above_that_mixture_meV_per_atom": -3}, "measured": ["Measured at 293 K: a = 6.158 Å, b = 14.514 Å and c = 13.736 Å (European Journal of Solid State and Inorganic Chemistry 29, 679, 1992; COD 4030440). The relaxed volume is 0.6% smaller. In the measured cell, the relaxed fractional coordinates put every atom within 0.04 Å of its measured place.", "Measured: volume 18.05 Å³/atom (293 K, diffraction)."], "structure": {"cell": {"a": 6.146, "b": 14.472, "c": 13.717}, "sites": [["Cs", "8f", 0, 0.0467, 0.3609], ["Cs", "8f", 0, 0.2457, 0.1123], ["Ni", "4a", 0, 0, 0], ["Ni", "8f", 0, 0.1172, 0.8461], ["F", "8e", 0.25, 0.3883, 0.25], ["F", "8f", 0, 0.0264, 0.1437], ["F", "8f", 0, 0.2489, 0.3507], ["F", "16g", 0.2135, 0.0987, 0.9612]], "relaxed_in": "r²SCAN+U (U = 2.4 eV on Ni)", "before_relaxation": {"source": "a measured one from the Crystallography Open Database", "space_group": "Cmce", "cell": {"a": 6.158, "b": 14.514, "c": 13.736}, "sites": [["Cs", "8f", 0, 0.0477, 0.3609], ["Cs", "8f", 0, 0.2451, 0.11], ["Ni", "4a", 0, 0, 0], ["Ni", "8f", 0, 0.1177, 0.8453], ["F", "8e", 0.25, 0.3868, 0.25], ["F", "8f", 0, 0.0259, 0.1438], ["F", "8f", 0, 0.2492, 0.3517], ["F", "16g", 0.2131, 0.0981, 0.9611]]}}, "notes_on_the_results": {"notes": ["Through its 6 F, Ni1 shares faces with 2 Ni. Through its 6 F, Ni2 shares a face with 1 Ni, and corners with 2 Ni (Ni–F–Ni 176°). That count leaves out Cs.", "The relaxed crystal is itself among the listed phases, one from the Materials Project, and the Materials Project or the COD lists a sample in its space group.", "Occupations of the d shells' natural orbitals, out of 1 for each spin, with U = 2.4 eV on Ni: Ni1, majority 1.00 × 5 and minority 1.00 × 3, 0.11 × 2; Ni2, majority 1.00 × 5 and minority 1.00 × 3, 0.11, 0.10.", "The band gap is indirect, from Γ to the zone-boundary point k = (0.5, 0.5, 0.5). The least direct gap lies at the zone-boundary point k = (0.5, 0.5, 0.5). Here k is in the reciprocal axes of the conventional cell."]}, "run_times": {"relaxation_and_ground_state": ["The learned potential PET-OMat, first guess at the structure, which DFT may not use (34 atoms): 11 s on 4 vCPUs (AMD EPYC).", "r²SCAN+U single point, 6 runs (34 atoms, 16 k-points): from 24 s (light settings) to 41 s (spin-polarised, light settings) on 4 vCPUs (AMD EPYC), summing to 3.6 min.", "r²SCAN+U single point, 15 runs (spin-polarised): from 9 s (34 atoms, 16 k-points, light settings) to 54 s (34 atoms, 80 k-points) on 16 vCPUs (AMD EPYC), summing to 5.2 min.", "r²SCAN+U relaxation (34 atoms, 16 k-points, spin-polarised, 4 steps): 23 s on 16 vCPUs (AMD EPYC).", "r²SCAN+U single point with band energies, 2 runs (34 atoms, 80 k-points, spin-polarised): 79 s (bands at 74 k-points) and 1.7 min (bands at 45 k-points) on 16 vCPUs.", "Together these used 2.6 vCPU-hours."]}}